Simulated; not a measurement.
{"formula": "ThZn4Ga3", "space_group": "P4/mmm", "property": "optical response and colour of a metal", "method": {"name": "r²SCAN", "program": "dft", "known_error": "In our tests on 21 metals, its reflectance near 633 nm missed the measured one by 4 percentage points in the median, but by 19 to 28 in copper, TiN and AuAl₂, and in an earlier test by 38 in VN."}, "notes": ["The spectrum is that of independent particles, without local fields or spin–orbit coupling. The free electrons' damping isn't calculated, but taken as 0.1 eV. The transitions between bands are smeared by 0.1 eV, and their lifetimes, which would smooth peaks and dips, are left out.", "A reflectance is a flat surface's at normal incidence, and the colour is that of its mirror reflection in daylight. They and ε are means over polarisations. The film is free-standing and has that mean ε, and the sunlight is AM1.5G. The sphere is far smaller than the wavelength, and a value for a range is a mean over photon energy. The dip is the lowest clear local minimum from 390 to 750 nm, and its place is only rough.", "The lowest plasmon is taken as the first energy at which ε₁ rises through zero with an ε₂ under 2, or under 5 if that zero is sharp. The strongest peak of energy loss can lie far higher. Over 8 eV ε₁ often grazes zero, so the plasmon can be many eV wide, and another zero could have counted. Its energy hasn't been tested against measurement."], "structure": {"cell": {"a": 4.285, "c": 7.861}, "sites": [["Th", "1a", 0, 0, 0], ["Zn", "4i", 0, 0.5, 0.3253], ["Ga", "1b", 0, 0, 0.5], ["Ga", "2h", 0.5, 0.5, 0.1536]], "relaxed_in": "r²SCAN", "starting_structure": "a calculated one from the Alexandria database"}, "values": {"unscreened_plasma_energy_of_free_electrons_eV": 4.81, "least_unscreened_plasma_energy_over_polarisations_eV": 3.29, "polarisation_of_plasmon_and_onset": "across c", "lowest_plasmon_eV": 13.86, "interband_onset_eV": null, "reflectance_percent": {"450 nm": 63, "550 nm": 57, "633 nm": 54, "650 nm": 53}, "permittivity_at_633_nm": {"ε1": 6.5, "ε2": 25}, "dip_in_reflectance": {"wavelength_nm": 690, "reflectance_percent": 53}, "interband_ε2": {"0.5 eV": 68, "0.75 eV": 50, "1 eV": 29, "1.25 eV": 23, "1.5 eV": 23, "2 eV": 25, "3 eV": 21, "5 eV": 8.7}, "colour_CIELAB": {"L*": 80, "a*": -1, "b*": -5, "C*": 5}, "sunlight_absorbed_by_an_opaque_piece_percent": 38, "daylight_through_a_10_nm_film_percent": 15, "width_of_hyperbolic_range_eV": 0.0, "absorption_of_a_small_sphere_in_water_um2_per_um3": {"400 to 700 nm": 9.4, "700 to 1350 nm": 5.4}, "mean_interband_ε2_from_800_to_2500_nm": 36}, "ground_state": {"method": "r²SCAN", "program": "dft", "energy_above_hull_meV_per_atom": 0, "magnetic_order": "none"}, "notes_on_the_results": {"notes": ["The free electrons' plasma energy is 4.81 eV (5.4 across c and 3.3 along c). The plasmon is given for light polarised across c, where the crystal conducts best. That polarisation's ε₁ first rises through zero at 1.53 eV, but with an ε₂ of 22 that is too damped to count as a plasmon. The lowest zero that is sharp, or has little loss, is the plasmon at 13.86 eV.", "Up to 8 eV, the mean ε₂ of the transitions between bands has a local peak of 31 at 2.4 eV. For light polarised across c, the ε₂ of the transitions between bands is already over 1 at 0.3 eV, the lowest energy that is looked at, so no onset is given. A clear window, in which it stays under 1 just above the plasmon, is looked for only where the plasmon lies under 5 eV.", "The absorption of a small sphere of it in water has no strong, clear peak between 0.5 and 5 eV, but rises to 56 μm² per μm³ by 5 eV. The sphere's plasmon needs ε₁ near −3.5 and a small ε₂.", "From 1.20 eV to 1.53 eV, ε₁ is negative for one polarisation and positive for another, and that is the widest of several such stretches. But to count as hyperbolic it has to be larger in size than ε₂ in both, and no such range is 0.05 eV wide. Within that stretch it comes nearest at 1.34 eV, where ε is −4.1 + 22i across c and 4.9 + 27i along c."]}, "run_times": {"this_property": ["r²SCAN single point with independent-particle optics (8 atoms, 392 k-points, 196-point k-mesh for the optics, 105 bands, k·p interpolation between the k-points): 1.9 min on 4 vCPUs (Intel Xeon)."]}}